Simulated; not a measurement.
{"formula": "TlBiIn2Br6", "space_group": "P2_1/c", "property": "Bader charges", "method": {"name": "r²SCAN+rVV10, with Bader's analysis of the density", "program": "our DFT code", "known_error": "In our tests on over 100 crystals, our DFT code's and VASP's mean charges of an element differed by 0.01 e in the median, and by about 0.3 e at most, in perchlorates, where our DFT code's match a calculation with all the electrons."}, "notes": ["A Bader charge is not an oxidation state: in a salt it's usually smaller, and in an alloy it also counts how the atoms share the space.", "Our own script averages the atoms' charges, and gives any maximum of the density on a bond between two like atoms of a non-metal or metalloid to those atoms.", "The values leave out spin–orbit coupling.", "The remaining notes are on the crystal's structure and ground state.", "Without spin–orbit coupling, the gap in r²SCAN+rVV10 of a compound of Pb, Bi or Po can be far wider than the real one, as it is in PbTe and Bi₂Te₃.", "With spin–orbit coupling a gap in r²SCAN+rVV10 is usually too narrow, so it needn't be nearer the real one than the gap without."], "structure": {"cell": {"a": 7.248, "b": 8.727, "c": 12.582, "beta": 119.98}, "sites": [["Tl", "2a", 0, 0, 0], ["Bi", "2d", 0.5, 0, 0.5], ["In", "4e", 0.1936, 0.0906, 0.7434], ["Br", "4e", 0.1186, 0.1577, 0.4522], ["Br", "4e", 0.2827, 0.7123, 0.4204], ["Br", "4e", 0.4239, 0.0726, 0.2594]], "relaxed_in": "r²SCAN+rVV10", "starting_structure": "a calculated one from the Alexandria database"}, "values": {"mean_charges_e": {"Tl": 0.69, "Bi": 1.51, "In": 0.75, "Br": -0.62}, "mean_basin_volumes_Å3": {"Tl": 31.9, "Bi": 21.9, "In": 30.9, "Br": 38.1}}, "ground_state": {"method": "r²SCAN+rVV10", "program": "our DFT code", "energy_above_hull_meV_per_atom": 77, "magnetic_order": "none"}, "run_times": {"this_property": ["Our DFT code, r²SCAN+rVV10 single point with Bader charges (20 atoms, 60 k-points): 33 s on 16 vCPUs (Intel Xeon)."]}}